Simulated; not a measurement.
{"formula": "NaTa(AsO4)2", "space_group": "C2/m", "property": "spin–orbit splittings at the band edges", "method": {"name": "r²SCAN with spin–orbit coupling", "program": "dft", "known_error": "In our tests on 11 semiconductors with no atom heavier than tellurium, r²SCAN's split-off energies were typically 5% under the measured ones (in Carrier and Wei, arXiv:cond-mat/0403409), while its gaps are usually too narrow, and its spin splittings have had only one test against measurement (Sakano et al., arXiv:1205.3005)."}, "notes": ["The bands, and so the gap, were made self-consistent with spin–orbit coupling, with no atom moved.", "The crystal has an inversion, which with time reversal keeps every level twofold, so no band's spins are split.", "Coordinates of k are in the reciprocal axes of the conventional cell.", "The remaining notes are on the crystal's structure and ground state.", "The gap in r²SCAN is typically 20 to 30% too narrow, by our tests."], "structure": {"cell": {"a": 8.45, "b": 5.517, "c": 7.188, "beta": 90.16}, "sites": [["Na", "2a", 0, 0, 0], ["Ta", "2c", 0, 0, 0.5], ["As", "4i", 0.3544, 0, 0.2624], ["O", "4i", 0.225, 0, 0.445], ["O", "4i", 0.2775, 0, 0.0563], ["O", "8j", 0.0291, 0.251, 0.6956]], "relaxed_in": "r²SCAN", "starting_structure": "a calculated one, made by putting other elements into a structure from the Materials Project or the Crystallography Open Database and relaxing it with the learned potential PET-OMat"}, "values": {"r²SCAN_gap_without_the_coupling_eV": 2.83, "r²SCAN_gap_with_the_coupling_eV": 2.81, "valence_top_at": "near k = (0.83, 0, −0.17)", "conduction_bottom_at": "zone-boundary point k = (1, 0, −0.5)", "valence_spin_splitting_meV": 0, "valence_spin_splitting_coefficient_α_eV_Å": 0, "conduction_spin_splitting_meV": 0, "conduction_spin_splitting_coefficient_α_eV_Å": 0}, "ground_state": {"method": "r²SCAN", "program": "dft", "energy_above_hull_meV_per_atom": 36, "magnetic_order": "none"}, "notes_on_the_results": {"notes": ["Without the coupling, neither edge is a threefold level that lies clear of the other bands, so no split-off energy is given."]}, "run_times": {"this_property": ["r²SCAN+SOC single point with band energies (12 atoms, 64 k-points, with a search for the band edges over many further k-points): 13 s on 16 vCPUs (Intel Xeon)."]}}